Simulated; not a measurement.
{"series": "Sn through openings in monolayer 1T-SnS₂", "what_changes": "the opening", "about": "These values are gathered from the members' own records, and the series may have further members that aren't given here. A pair of members is compared in the methods that have both. The methods disagree on it if two put it in opposite orders, each by more than any stated margin, and it's otherwise too close to tell if one is within that margin. Signs are counted likewise. A percentage is null where the mean size is within the margin. Agreement between methods doesn't show that they're right.", "quantities": [{"quantity": "the barrier for one neutral atom to pass through, from where it lands on the upper face (0 where it falls into the opening; a low one can hide a deep trap, as it leaves out the energy to get away), in eV", "methods_and_checks": ["Plane-wave PAW DFT in our DFT code, on a neutral, free-standing sheet. r²SCAN+rVV10 (in TaS₂ and NbS₂, rev-vdW-DF2) relaxed the minima and paths, which the learned potential PET-MAD-S 1.6 proposed, and the other functionals are single points at its structures. The barriers are unchecked, as we found no measured one for a metal's passage through a known opening. Against related measurements, mostly on supported sheets or bulk crystals, r²SCAN+rVV10 missed two of our marks. Taking a top under the free atom's energy plus 0.3 eV as passable, it gave 4 of 5 reported outcomes (3 of them inferred with DFT's help), but not the only one that was blocked, Au at bilayer silica. For K on graphene it gave a binding 46% (0.46 eV) stronger, and a height just over 7% lower, than those on graphite, against marks of 25% and 7%. It met our marks on 6 bond lengths in graphene's holes (1.2% off on average; 4 are EXAFS fits of N-doped carbon powders) and on adatoms' sites and magnetism (5 of 6 right, but not Co's site). The search can miss a lower path or minimum. A second one, with other random starts and twice the effort, moved 5 of 58 random cases' barriers by over 0.1 eV: one down by 0.4 eV (53%), and four up by 8 to 14%. Another learned potential led DFT to a barrier over 0.1 eV lower in 2 of 27 (by 4 to 5%), and to such a deeper minimum in 1 of 28 (by 7% of its binding). Cells about twice as large moved 10 barriers by 0.05 eV on average (1.5% of their mean, but 45% of the smallest), and their binding energies by up to 7%, though the cases that depend most on the k-mesh weren't among them. In 4 cases VASP, on the same structures, differed by up to 0.02 eV in the barrier (at most 8%) and up to 0.13 eV in the binding energy (29% of that one)."], "members": [{"member": "no defect", "note": "The highest hop stays outside the sheet, on one face, so the crossing itself is easier than the barrier. The finer k-mesh moved r²SCAN+rVV10's binding energy from 2.89 to 2.35 eV, so it probably depends on the cell's size too. On that mesh the guest leaves a band partly filled, which at this coverage costs an energy that a lone atom wouldn't pay. The finer k-mesh moved r²SCAN+rVV10's barrier from 2.29 to 1.88 eV, so it probably depends on the cell's size too. On that mesh the guest leaves a band partly filled, which at this coverage costs an energy that a lone atom wouldn't pay.", "r²SCAN+rVV10": 1.88, "HSE06+rVV10": 1.81, "rev-vdW-DF2": 1.77, "RPBE": 1.47}, {"member": "one S vacancy in the upper face", "r²SCAN+rVV10": 2.41, "HSE06+rVV10": 2.35, "rev-vdW-DF2": 2.34, "RPBE": 2.46}, {"member": "two S vacancies, one in each face and as close as they can be", "note": "A trap lies on the path, out of which the atom has to climb about 1.6 eV in r²SCAN+rVV10, more than the barrier from above.", "r²SCAN+rVV10": 1.42, "HSE06+rVV10": 1.44, "rev-vdW-DF2": 1.08, "RPBE": 1.01}], "agreement": {"margin": 0.1, "all methods": {"on_each_member's_sign": {"agree": 3, "disagree": 0}, "on_each_pair's_order": {"agree": 3, "disagree": 0}}, "HSE06+rVV10 against r²SCAN+rVV10": {"on_each_member's_sign": {"agree": 3, "disagree": 0}, "on_each_pair's_order": {"agree": 3, "disagree": 0}, "mean_difference": -0.0367, "mean_absolute_difference_as_percent_of_the_mean_size": 2.6, "mean_absolute_difference_in_changes_between_members_as_percent_of_their_mean_size": 9.1}, "rev-vdW-DF2 against r²SCAN+rVV10": {"on_each_member's_sign": {"agree": 3, "disagree": 0}, "on_each_pair's_order": {"agree": 3, "disagree": 0}, "mean_difference": -0.173, "mean_absolute_difference_as_percent_of_the_mean_size": 9.1, "mean_absolute_difference_in_changes_between_members_as_percent_of_their_mean_size": 27.3}, "RPBE against r²SCAN+rVV10": {"on_each_member's_sign": {"agree": 3, "disagree": 0}, "on_each_pair's_order": {"agree": 3, "disagree": 0}, "mean_difference": -0.257, "mean_absolute_difference_as_percent_of_the_mean_size": 15.2, "mean_absolute_difference_in_changes_between_members_as_percent_of_their_mean_size": 46.5}}}, {"quantity": "the atom's binding energy in the deepest minimum that was found at the opening with the sheet's atoms in their places, from the free atom (positive where it binds), in eV", "methods_and_checks": ["Plane-wave PAW DFT in our DFT code, on a neutral, free-standing sheet. r²SCAN+rVV10 (in TaS₂ and NbS₂, rev-vdW-DF2) relaxed the minima and paths, which the learned potential PET-MAD-S 1.6 proposed, and the other functionals are single points at its structures. The barriers are unchecked, as we found no measured one for a metal's passage through a known opening. Against related measurements, mostly on supported sheets or bulk crystals, r²SCAN+rVV10 missed two of our marks. Taking a top under the free atom's energy plus 0.3 eV as passable, it gave 4 of 5 reported outcomes (3 of them inferred with DFT's help), but not the only one that was blocked, Au at bilayer silica. For K on graphene it gave a binding 46% (0.46 eV) stronger, and a height just over 7% lower, than those on graphite, against marks of 25% and 7%. It met our marks on 6 bond lengths in graphene's holes (1.2% off on average; 4 are EXAFS fits of N-doped carbon powders) and on adatoms' sites and magnetism (5 of 6 right, but not Co's site). The search can miss a lower path or minimum. A second one, with other random starts and twice the effort, moved 5 of 58 random cases' barriers by over 0.1 eV: one down by 0.4 eV (53%), and four up by 8 to 14%. Another learned potential led DFT to a barrier over 0.1 eV lower in 2 of 27 (by 4 to 5%), and to such a deeper minimum in 1 of 28 (by 7% of its binding). Cells about twice as large moved 10 barriers by 0.05 eV on average (1.5% of their mean, but 45% of the smallest), and their binding energies by up to 7%, though the cases that depend most on the k-mesh weren't among them. In 4 cases VASP, on the same structures, differed by up to 0.02 eV in the barrier (at most 8%) and up to 0.13 eV in the binding energy (29% of that one)."], "members": [{"member": "no defect", "note": "The finer k-mesh moved r²SCAN+rVV10's binding energy from 2.89 to 2.35 eV, so it probably depends on the cell's size too. On that mesh the guest leaves a band partly filled, which at this coverage costs an energy that a lone atom wouldn't pay. The finer k-mesh moved r²SCAN+rVV10's barrier from 2.29 to 1.88 eV, so it probably depends on the cell's size too. On that mesh the guest leaves a band partly filled, which at this coverage costs an energy that a lone atom wouldn't pay.", "r²SCAN+rVV10": 2.35, "HSE06+rVV10": 2.28, "rev-vdW-DF2": 2.74, "RPBE": 1.94}, {"member": "one S vacancy in the upper face", "note": "In r²SCAN+rVV10 a minimum away from the opening lies 0.06 eV deeper.", "r²SCAN+rVV10": 3.43, "HSE06+rVV10": 3.52, "rev-vdW-DF2": 3.51, "RPBE": 2.79}, {"member": "two S vacancies, one in each face and as close as they can be", "r²SCAN+rVV10": 3.56, "HSE06+rVV10": 3.67, "rev-vdW-DF2": 3.61, "RPBE": 2.85}], "agreement": {"margin": 0.1, "all methods": {"on_each_member's_sign": {"agree": 3, "disagree": 0}, "on_each_pair's_order": {"agree": 2, "disagree": 0, "too_close_to_tell": 1}}, "HSE06+rVV10 against r²SCAN+rVV10": {"on_each_member's_sign": {"agree": 3, "disagree": 0}, "on_each_pair's_order": {"agree": 3, "disagree": 0}, "mean_difference": 0.0433, "mean_absolute_difference_as_percent_of_the_mean_size": 2.9, "mean_absolute_difference_in_changes_between_members_as_percent_of_their_mean_size": 14.9}, "rev-vdW-DF2 against r²SCAN+rVV10": {"on_each_member's_sign": {"agree": 3, "disagree": 0}, "on_each_pair's_order": {"agree": 2, "disagree": 0, "too_close_to_tell": 1}, "mean_difference": 0.173, "mean_absolute_difference_as_percent_of_the_mean_size": 5.6, "mean_absolute_difference_in_changes_between_members_as_percent_of_their_mean_size": 28.1}, "RPBE against r²SCAN+rVV10": {"on_each_member's_sign": {"agree": 3, "disagree": 0}, "on_each_pair's_order": {"agree": 2, "disagree": 0, "too_close_to_tell": 1}, "mean_difference": -0.587, "mean_absolute_difference_as_percent_of_the_mean_size": 18.8, "mean_absolute_difference_in_changes_between_members_as_percent_of_their_mean_size": 24.8}}}]}